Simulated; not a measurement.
{"formula": "HfTiSbAs", "space_group": "P-3m1", "property": "optical response and colour of a metal", "method": {"name": "r²SCAN", "program": "dft", "known_error": "In our tests on 21 metals, its reflectance near 633 nm missed the measured one by 4 percentage points in the median, but by 19 to 28 in copper, TiN and AuAl₂, and in an earlier test by 38 in VN."}, "notes": ["The spectrum is that of independent particles, without local fields or spin–orbit coupling. The free electrons' damping isn't calculated, but taken as 0.1 eV. The transitions between bands are smeared by 0.1 eV, and their lifetimes, which would smooth peaks and dips, are left out.", "A reflectance is a flat surface's at normal incidence, and the colour is that of its mirror reflection in daylight. They and ε are means over polarisations. The film is free-standing and has that mean ε, and the sunlight is AM1.5G. The sphere is far smaller than the wavelength, and a value for a range is a mean over photon energy.", "The lowest plasmon is taken as the first energy at which ε₁ rises through zero with an ε₂ under 2, or under 5 if that zero is sharp. The strongest peak of energy loss can lie far higher. Over 8 eV ε₁ often grazes zero, so the plasmon can be many eV wide, and another zero could have counted. Its energy hasn't been tested against measurement."], "values": {"unscreened_plasma_energy_of_free_electrons_eV": 2.35, "least_unscreened_plasma_energy_over_polarisations_eV": 1.94, "polarisation_of_plasmon_and_onset": "across c", "lowest_plasmon_eV": 18.32, "interband_onset_eV": null, "reflectance_percent": {"450 nm": 48, "550 nm": 46, "633 nm": 49, "650 nm": 48}, "permittivity_at_633_nm": {"ε1": 4.6, "ε2": 19}, "interband_ε2": {"0.5 eV": 53, "0.75 eV": 41, "1 eV": 34, "1.25 eV": 26, "1.5 eV": 20, "2 eV": 19, "3 eV": 15, "5 eV": 9.8}, "colour_CIELAB": {"L*": 74, "a*": 3, "b*": 0, "C*": 3}, "sunlight_absorbed_by_an_opaque_piece_percent": 48, "daylight_through_a_10_nm_film_percent": 27, "width_of_hyperbolic_range_eV": 0.0, "absorption_of_a_small_sphere_in_water_um2_per_um3": {"400 to 700 nm": 13, "700 to 1350 nm": 5.9}, "mean_interband_ε2_from_800_to_2500_nm": 34}, "structure": {"cell": {"a": 3.828, "c": 12.868}, "sites": [["Hf", "2d", "1/3", "2/3", 0.1137], ["Ti", "2d", "1/3", "2/3", 0.3994], ["Sb", "2d", "1/3", "2/3", 0.7383], ["As", "1a", 0, 0, 0], ["As", "1b", 0, 0, 0.5]], "relaxed_in": "r²SCAN", "starting_structure": "a calculated one from the Open Quantum Materials Database"}, "ground_state": {"method": "r²SCAN", "program": "dft", "energy_above_hull_meV_per_atom": 4, "magnetic_order": "none"}, "notes_on_the_results": {"notes": ["The free electrons' plasma energy is 2.35 eV (2.5 across c and 1.9 along c). The plasmon is given for light polarised across c, where the crystal conducts best. That polarisation's ε₁ first rises through zero at 0.52 eV, but with an ε₂ of 55 that is too damped to count as a plasmon. The lowest zero that is sharp, or has little loss, is the plasmon at 18.32 eV.", "For light polarised across c, the ε₂ of the transitions between bands is already over 1 at 0.3 eV, the lowest energy that is looked at, so no onset is given. A clear window, in which it stays under 1 just above the plasmon, is looked for only where the plasmon lies under 5 eV.", "At 633 nm, by axis, ε is 6.0 + 15i across c and 1.9 + 27i along c. Depending on the polarisation, it reflects 44% across c and 58% along c, a contrast of 13 points by the unrounded values.", "The absorption of a small sphere of it in water has no strong, clear peak between 0.5 and 5 eV, but rises to 47 μm² per μm³ by 5 eV. The sphere's plasmon needs ε₁ near −3.5 and a small ε₂.", "From 2.02 eV to 3.20 eV, ε₁ is negative for one polarisation and positive for another, and that is the widest of several such stretches. But to count as hyperbolic it has to be larger in size than ε₂ in both, and no such range is 0.05 eV wide. Within that stretch it comes nearest at 2.56 eV, where ε is 8.7 + 14i across c and −2.8 + 16i along c."]}, "run_times": {"this_property": ["r²SCAN single point with independent-particle optics (8 atoms, 484 k-points, 137 bands, k·p interpolation between the k-points): 2.0 min on 4 vCPUs (Intel Xeon)."]}}